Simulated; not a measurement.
{"formula": "Ta5NbW6", "space_group": "Immm", "property": "electric field gradients and quadrupole couplings", "method": {"name": "r²SCAN", "program": "dft", "known_error": "In our tests on 74 crystals, 83 quadrupole couplings of various elements lay typically 10% from the measured ones, and within 25% four times in five, though small ones can be far off."}, "notes": ["Spin–orbit coupling is left out, which can move the gradients at and beside Ta and W. In our tests it moved some heavy elements' by next to nothing, and Bi's in Bi₂Se₃ by over half."], "caution": "Some of these results are doubtful; see the notes after them.", "structure": {"cell": {"a": 4.561, "b": 6.457, "c": 13.681}, "sites": [["Ta", "2a", 0, 0, 0], ["Ta", "4i", 0, 0, 0.3326], ["Ta", "4j", 0.5, 0, 0.1665], ["Nb", "2d", 0.5, 0, 0.5], ["W", "4h", 0, 0.2495, 0.5], ["W", "8l", 0, 0.2503, 0.1665]], "relaxed_in": "r²SCAN", "starting_structure": "a calculated one from the Alexandria database"}, "values": {"sites": null}, "ground_state": {"method": "r²SCAN", "program": "dft", "energy_above_hull_meV_per_atom": 15, "magnetic_order": "none"}, "notes_on_the_results": {"notes": ["The gradients are for atoms at rest. Vzz is the tensor's principal value of largest size, in 10²¹ V/m², and η its asymmetry. C_Q is the size of eQVzz/h, for ⁹³Nb, which has spin 9/2 and Q = −320 mb (Stone, IAEA, INDC(NDS)-0833, 2021). A site's number counts its element's sites in the structure's order. None is given as a value, since a gradient at Nb didn't settle.", "The gradient at Nb didn't settle, since its Vzz of about +0.15 changes by 0.17 on a coarser mesh of k-points.", "Vzz at other sites: Ta1 +0.46, Ta2 −0.52, Ta3 −0.60, W1 −1.89, W2 +1.79. Vzz at Ta and W2 is unsure, since it changes much with the k-points.", "At another element's site that isn't called unsure, a coarser mesh of k-points may change the gradient by up to a quarter, or by 0.04 × 10²¹ V/m² where it is small."]}, "run_times": {"this_property": ["r²SCAN single point with electric field gradients, 2 runs (12 atoms): 12 s (480 k-points) and 16 s (960 k-points) on 16 vCPUs (AMD EPYC)."]}}